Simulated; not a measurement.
{"formula": "Pb3Sb2Te2S4", "space_group": "R-3m", "property": "Mössbauer parameters", "of": {"nucleus": "121Sb"}, "method": {"name": "r²SCAN+rVV10", "program": "dft", "known_error": "In our tests its isomer shifts missed 16 measured ones by 0.5 mm/s on average, and its quadrupole couplings missed 83 measured ones of various elements, three of them Sb's, by 10% in the median."}, "notes": ["The parameters are for atoms at rest. Velocities are for the γ ray of 37.13 keV. The coupling is eQVzz, for the ground level's tabulated quadrupole moment Q of −543 mb (Stone, IAEA, INDC(NDS)-0833, 2021).", "The isomer shift is against InSb, from the density at the nucleus by a straight line that is fitted to the measured shifts of 16 sites. In our tests that line put InSb itself at +0.47 mm/s, and not at zero. How well it ranks similar crystals hasn't been tested.", "Spin–orbit coupling is left out, which can move the gradients at and beside Pb, Sb and Te. In our tests it moved some heavy elements' by next to nothing, and Bi's in Bi₂Se₃ by over half.", "The remaining notes are on the crystal's structure and ground state.", "The ground state's two gaps alone don't show whether spin–orbit coupling has inverted the bands.", "Without spin–orbit coupling, the gap in r²SCAN+rVV10 of a compound of Pb, Bi or Po can be far wider than the real one, as it is in PbTe and Bi₂Te₃.", "With spin–orbit coupling a gap in r²SCAN+rVV10 is usually too narrow, unless the bands are inverted, so it needn't be nearer the real one than the gap without."], "values": {"sites": {"Sb": {"isomer_shift_mm_per_s": -7.0, "quadrupole_coupling_mm_per_s": 0.85, "Vzz_1e21_V_per_m2": -1.94, "asymmetry": 0, "Vzz_axis": "along c"}}}, "structure": {"cell": {"a": 4.18, "c": 60.897}, "sites": [["Pb", "3a", 0, 0, 0], ["Pb", "6c", 0, 0, 0.2766], ["Sb", "6c", 0, 0, 0.4456], ["Te", "6c", 0, 0, 0.1927], ["S", "6c", 0, 0, 0.0848], ["S", "6c", 0, 0, 0.3617]], "relaxed_in": "r²SCAN+rVV10", "starting_structure": "a calculated one, made by putting other elements into a structure from the Materials Project or the Crystallography Open Database and relaxing it with the learned potential PET-OMat"}, "ground_state": {"method": "r²SCAN+rVV10", "program": "dft", "energy_above_hull_meV_per_atom": 9, "magnetic_order": "none"}, "notes_on_the_results": {"notes": ["By Löwdin's projections, Sb's valence shell holds 1.94 s and 2.58 p electrons, of which the p orbital along the axis of Vzz holds 0.87 electrons, and the two across it 0.86 each on average. These counts move charge from anions to cations, so they compare only between sites with like neighbours, and to about 0.03 electron. In our tests an imbalance of under 0.2 electron followed the gradient poorly. In a few test crystals an s electron was worth about −19 mm/s of shift, and a p electron +1."]}, "run_times": {"this_property": ["r²SCAN+rVV10 single point with electric field gradients (11 atoms, 169 k-points): 35 s on 4 vCPUs (Intel Xeon).", "r²SCAN+rVV10 single point (11 atoms, 169 k-points): 44 s on 4 vCPUs (Intel Xeon).", "Together these used 5.3 vCPU-minutes."]}}